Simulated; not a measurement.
{"formula": "Mg2Cu3Al", "space_group": "P6_3/mmc", "property": "plasma frequency and Fermi velocity", "method": {"name": "r²SCAN", "program": "The DFT code and BoltzTraP2 26.3.1", "known_error": "In our tests on 28 metals, its plasma frequencies missed the measured ones by 13% in the median and were mostly too high, most of all in the magnets Fe and FeSn, at 1.7 and 2.6 times the measured."}, "notes": ["BoltzTraP2 interpolated the bands from 1524 irreducible k-points. The sums over the Fermi surface are at 300 K, without spin–orbit coupling. The plasma frequency is Drude's, unscreened. All electrons are taken to have one mean free path λ, which isn't calculated. Correlations that make electrons heavier are left out."], "values": {"plasma_frequency_eV": 5.43, "rms_fermi_velocity_1e5_m_per_s": 8.05, "resistivity_times_mean_free_path_1e-16_ohm_m2": 14.3, "lowest_plasma_frequency_eV": 5.02, "highest_plasma_frequency_eV": 6.17, "resistivity_times_mean_free_path_along_best_axis_1e-16_ohm_m2": 10.9, "resistivity_times_mean_free_path_along_worst_axis_1e-16_ohm_m2": 17.1}, "structure": {"cell": {"a": 5.056, "c": 7.912}, "sites": [["Mg", "4f", "1/3", "2/3", 0.0629], ["Cu", "6h", 0.8291, 0.6582, 0.25], ["Al", "2a", 0, 0, 0]], "relaxed_in": "r²SCAN", "starting_structure": "a calculated one from the Alexandria database"}, "ground_state": {"method": "r²SCAN", "program": "dft", "energy_above_hull_meV_per_atom": 0, "magnetic_order": "none"}, "notes_on_the_results": {"notes": ["The plasma frequency is 5.02 eV in the ab plane and 6.17 along c, with a root mean square of 5.43. On their own k-mesh, these sums have 0.25 states per eV and atom at the Fermi level.", "The resistivity times λ is 17.1 × 10⁻¹⁶ Ω m² in the ab plane and 10.9 along c, with a harmonic mean of 14.3."]}, "run_times": {"this_property": ["r²SCAN single point with band energies (12 atoms, 320 k-points, bands at 48 k-points): 14 s on 4 vCPUs (AMD EPYC).", "r²SCAN single point with band energies, 9 runs (12 atoms, 320 k-points): from 6 s (bands at 105 k-points) to 21 s (bands at 762 k-points) on 16 vCPUs (AMD EPYC), summing to 2.1 min.", "BoltzTraP2, band interpolation and Boltzmann transport, 5 runs (12 atoms, 4 bands): from 10 s (48 irreducible k-points) to 31 s (1,524 irreducible k-points) on 4 vCPUs (AMD EPYC), summing to 81 s.", "Together these used 41 vCPU-minutes."]}}